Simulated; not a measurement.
{"formula": "NH4Mg(HSO4)(SO4)·2H2O", "space_group": "P-1", "property": "orbital make-up of the electronic states", "method": {"name": "r²SCAN+rVV10, with Löwdin's projections of the states", "program": "our DFT code", "known_error": "In our tests on 61 crystals, our DFT code and VASP agreed within 0.05 eV on a centre and 1 point on a share nine times in ten, but another choice of orbitals often changes a share by 10 to 60% of itself, and typically moves a centre by 0.1 eV, or by 0.3 for an early metal's d and 0.7 for a metal's p."}, "notes": ["Our DFT code projects the states on free atoms' orbitals, made orthogonal by Löwdin's method, and our own script averages over energy, so counts and shares are approximate.", "A shell's centre is the mean energy of the middle 80% of its filled states, over all its element's atoms, and its marks are the means around their 10% and 90% points. Its count includes its share of the bonds, so a formally empty shell has one too.", "What a shell has below the lowest energy that is counted, as in the 2s bands of N, O and F, is left out, so its count can be short.", "Energies are from the valence-band top, and states are counted down to −12 eV. A shell may have gaps between its marks, so its centre is a mean and needn't be a level. Weight in a distant band can pull a mark far out, and the centre too.", "The shares of the highest filled and the lowest empty state are means over any states that are degenerate with them. Those within 0.3 eV can differ, since a flatter band nearby can outweigh that state.", "The remaining notes are on the crystal's structure and ground state.", "The gap in r²SCAN+rVV10 is typically 20 to 30% too narrow, by our tests."], "caution": "Some of these results are doubtful; see the notes after them.", "values": {"filled_shells": {"N 2p": {"electrons_per_atom": 4.2, "centre_eV": -6.55, "lower_mark_eV": -7.2, "upper_mark_eV": -4.6}, "H 1s": {"electrons_per_atom": 0.4, "centre_eV": -6.87, "lower_mark_eV": -8.5, "upper_mark_eV": -4.9}, "S 3p": {"electrons_per_atom": 1.2, "centre_eV": -6.01, "lower_mark_eV": -7.8, "upper_mark_eV": -3.6}, "O 2p": {"electrons_per_atom": 5.0, "centre_eV": -2.99, "lower_mark_eV": -7.1, "upper_mark_eV": -0.4}}, "shares_within_0.3_eV_of_the_valence_band_top_percent": {"O 2p": 98, "the rest": 1}, "shares_within_0.3_eV_of_the_conduction_band_bottom_percent": {"H 1s": 39, "O 2p": 4, "S 3p": 1, "the rest": 56}, "shares_of_the_highest_filled_state_percent": {"O 2p": 99, "the rest": 1}, "shares_of_the_lowest_empty_state_percent": {"H 1s": 39, "O 2p": 3, "S 3p": 1, "the rest": 58}}, "structure": {"cell": {"a": 7.002, "b": 7.661, "c": 8.239, "alpha": 85.36, "beta": 73.81, "gamma": 76.95}, "sites": [["N", "2i", 0.2429, 0.261, 0.4937], ["H", "2i", 0.117, 0.0424, 0.8308], ["H", "2i", 0.1195, 0.3005, 0.4449], ["H", "2i", 0.1978, 0.5814, 0.1188], ["H", "2i", 0.2149, 0.3172, 0.6099], ["H", "2i", 0.2612, 0.7847, 0.488], ["H", "2i", 0.2718, 0.1246, 0.5063], ["H", "2i", 0.3224, 0.9212, 0.8488], ["H", "2i", 0.3687, 0.2972, 0.412], ["H", "2i", 0.3908, 0.4578, 0.1584], ["Mg", "2i", 0.253, 0.2527, 0.992], ["S", "2i", 0.2006, 0.618, 0.7648], ["S", "2i", 0.2899, 0.8999, 0.2357], ["O", "2i", 0.0527, 0.7215, 0.9071], ["O", "2i", 0.0857, 0.8699, 0.2645], ["O", "2i", 0.1422, 0.6678, 0.6041], ["O", "2i", 0.2024, 0.4242, 0.797], ["O", "2i", 0.2474, 0.0443, 0.8511], ["O", "2i", 0.261, 0.4578, 0.1361], ["O", "2i", 0.3118, 0.0837, 0.1879], ["O", "2i", 0.3437, 0.8705, 0.4094], ["O", "2i", 0.4025, 0.6555, 0.7486], ["O", "2i", 0.4388, 0.7714, 0.1164]], "relaxed_in": "r²SCAN+rVV10", "starting_structure": "a calculated one from the Open Quantum Materials Database"}, "ground_state": {"method": "r²SCAN+rVV10", "program": "our DFT code", "energy_above_hull_meV_per_atom": 0, "magnetic_order": "none"}, "notes_on_the_results": {"notes": ["The rest of the states lies in shells that aren't named, such as most elements' outer s, or in no orbital, as between the atoms. At the conduction-band bottom it is so large that the named shells are a poor description. Most metals' empty p shells aren't projected on, so their neighbours' counts and shares take in part of that weight."]}, "run_times": {"this_property": ["Our DFT code, r²SCAN+rVV10 single point with density of states (46 atoms, 4×4×4 k-mesh, 504-point k-mesh for the density of states): 2.1 min on 16 vCPUs (Intel Xeon)."]}}